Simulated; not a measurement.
{"formula": "Hf2AuGa2", "space_group": "P4/mbm", "property": "Bader charges", "method": {"name": "r²SCAN, with Bader's analysis of the density", "program": "our DFT code", "known_error": "In our tests on over 100 crystals, our DFT code's and VASP's mean charges of an element differed by 0.01 e in the median, and by about 0.3 e at most, in perchlorates, where our DFT code's match a calculation with all the electrons."}, "notes": ["A Bader charge is not an oxidation state: in a salt it's usually smaller, and in an alloy it also counts how the atoms share the space.", "Our own script averages the atoms' charges, and gives any maximum of the density on a bond between two like atoms of a non-metal or metalloid to those atoms.", "Electrons between the atoms, as in an electride, count as an atom's unless the density has a maximum there.", "The values leave out spin–orbit coupling."], "structure": {"cell": {"a": 6.553, "c": 4.164}, "sites": [["Hf", "4g", 0.1665, 0.6665, 0], ["Au", "2b", 0, 0, 0.5], ["Ga", "4h", 0.3665, 0.8665, 0.5]], "relaxed_in": "r²SCAN", "starting_structure": "a calculated one from the Alexandria database"}, "values": {"mean_charges_e": {"Hf": 1.43, "Au": -1.46, "Ga": -0.7}, "mean_basin_volumes_Å3": {"Hf": 15.4, "Au": 24.6, "Ga": 16.9}}, "ground_state": {"method": "r²SCAN", "program": "our DFT code", "energy_above_hull_meV_per_atom": 13, "magnetic_order": "none"}, "run_times": {"this_property": ["Our DFT code, r²SCAN single point with Bader charges (10 atoms, 504 k-points): 34 s on 4 vCPUs (AMD EPYC)."]}}